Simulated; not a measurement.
{"formula": "EuZn2P2", "space_group": "P-3m1", "property": "sound speeds, the Debye temperature, and rough estimates of the thermal conductivity", "method": {"name": "Christoffel's equation for sound, starting from the crystal as relaxed in r²SCAN", "program": "dft", "run_in": "r²SCAN", "by_quantity": ["Debye temperature, longitudinal speed of sound, transverse speed of sound: r²SCAN, from the elastic constants"], "in_general": "The elastic constants, from strained cells in the ground state's own method, give the speeds and the Debye temperature. Cahill's model gives the conductivity of a glass, and Slack's formula a rough one for the crystal, with no scattering calculated and the anharmonicity guessed from Poisson's ratio. In our test on 51 measured crystals, with r²SCAN's elastic constants, Slack's was typically off by a factor of 2.6, either way. The ground state's own program gives the stresses. Our own scripts fit the elastic constants to them, and apply the published formulas."}, "values": {"longitudinal_sound_speed_of_a_polycrystal_in_km/s": 4.8, "shear_sound_speed_of_a_polycrystal_in_km/s": 2.84, "Debye_mean_of_the_sound_speeds_in_km/s": 3.13, "highest_sound_speed_in_any_direction_in_km/s": 5.13, "lowest_sound_speed_in_any_direction_in_km/s": 2.53, "acoustic_impedance_of_a_polycrystal_in_MRayl": 28.0, "Debye_temperature_from_the_elastic_constants_in_K": 345, "least_lattice_thermal_conductivity_at_300_K_by_Cahill's_model_in_W/(m_K)": 0.74, "lattice_thermal_conductivity_at_300_K_by_Slack's_formula_in_W/(m_K)": null}, "structure": {"cell": {"a": 4.059, "c": 6.89}, "sites": [["Eu", "1a", 0, 0, 0], ["Zn", "2d", "1/3", "2/3", 0.3666], ["P", "2d", "1/3", "2/3", 0.7306]], "relaxed_in": "r²SCAN", "starting_structure": "a calculated one from the Materials Project"}, "notes_on_the_results": {"notes": ["Sound, from the elastic constants by the DFT code's r²SCAN: in a polycrystal 4.80 km/s lengthwise and 2.84 in shear, from a bulk modulus of 71.7 GPa, a shear modulus of 46.9 GPa and a density of 5.82 g/cm³. Its acoustic impedance is 28.0 MRayl.", "The three waves' speeds in km/s are 5.03, 3.21 and 2.53 along a; 4.59, 2.68 and 2.68 along c. Over all directions they range from 2.53 to 5.13.", "Debye temperature: 345 K, from a mean speed of 3.13 km/s, which is over the single crystal's directions and weights the slowest waves most.", "Cahill's model gives 0.74 W/(m K) at 300 K for the conductivity that its lattice would have as a glass, which is roughly the least that it could have.", "In r²SCAN it is a metal, whose electrons carry and scatter heat, so Slack's estimate is left out."]}, "run_times": {"this_calculation": ["r²SCAN relaxation in a fixed cell for the elastic constants, 5 runs (5 atoms, 2,890 k-points, spin-polarised): from 62 s (2 steps) to 5.5 min (5 steps) on 16 vCPUs (AMD EPYC), summing to 21 min."]}}